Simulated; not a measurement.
{"formula": "PbWO4I", "space_group": "C2/m", "property": "Bader charges", "method": {"name": "r²SCAN+rVV10, with Bader's analysis of the density", "program": "our DFT code", "known_error": "In our tests on over 100 crystals, our DFT code's and VASP's mean charges of an element differed by 0.01 e in the median, and by about 0.3 e at most, in perchlorates, where our DFT code's match a calculation with all the electrons."}, "notes": ["A Bader charge is not an oxidation state: in a salt it's usually smaller, and in an alloy it also counts how the atoms share the space.", "Our own script averages the atoms' charges, and gives any maximum of the density on a bond between two like atoms of a non-metal or metalloid to those atoms.", "The values leave out spin–orbit coupling.", "The remaining notes are on the crystal's structure and ground state.", "The gap in r²SCAN+rVV10 is typically 20 to 30% too narrow, by our tests.", "With spin–orbit coupling a gap in r²SCAN+rVV10 is usually too narrow, so it needn't be nearer the real one than the gap without."], "values": {"mean_charges_e": {"Pb": 1.53, "W": 2.93, "O": -1.12, "I": 0.03}, "mean_basin_volumes_Å3": {"Pb": 22.3, "W": 11.7, "O": 17.6, "I": 42.9}}, "structure": {"cell": {"a": 11.841, "b": 7.219, "c": 7.12, "beta": 104.64}, "sites": [["Pb", "4i", 0.2288, 0, 0.3411], ["W", "4i", 0.1277, 0, 0.7657], ["O", "4i", 0.0233, 0, 0.2444], ["O", "4i", 0.2121, 0, 0.0111], ["O", "8j", 0.1639, 0.1949, 0.6386], ["I", "4i", 0.4673, 0, 0.8059]], "relaxed_in": "r²SCAN+rVV10", "starting_structure": "a calculated one from the Alexandria database"}, "ground_state": {"method": "r²SCAN+rVV10", "program": "our DFT code", "energy_above_hull_meV_per_atom": 124, "magnetic_order": "none"}, "run_times": {"this_property": ["Our DFT code, r²SCAN+rVV10 single point with Bader charges (14 atoms, 144 k-points): 15 s on 16 vCPUs (Intel Xeon)."]}}